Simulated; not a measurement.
{"formula": "CdGaBr5", "space_group": "C2/c", "property": "relaxed structure and formation energy", "method": {"name": "r²SCAN+rVV10", "program": "dft"}, "notes": ["A learned potential took the relaxation's first steps, and DFT finished it. No distortion of lower symmetry was looked for, except any that an order of spins or orbitals brings, so the crystal may be unstable against one.", "The hull is built from a list of measured and predicted phases of these elements, in the same method. Most of those were relaxed by a learned potential and then loosely by DFT, which in a few left the potential's cell as it was.", "A label such as Br1 counts that element's sites, in the structure's order.", "The formation energy is relative to hcp Cd, α-Ga and solid Br₂.", "Our list of phases has no other structure of this formula, so none was compared.", "The gap of a halide in r²SCAN+rVV10 is typically 25 to 35% too narrow, by our tests."], "values": {"formation_energy_eV_per_atom": -0.908, "energy_above_hull_meV_per_atom": 73, "cohesive_energy_eV_per_atom": 2.59, "band_gap_eV": 2.3, "gap_is_direct": true, "least_direct_gap_eV": 2.3, "density_g_per_cm3": 4.26, "volume_Å3_per_atom": 32.37, "magnetic_order": "none", "dimensions_of_bonding": 3, "is_polar": false, "nearest_neighbours_Å": {"Ga–Br": 2.33, "Cd–Br": 2.66}, "neighbours": {"Cd": "6 Br (2 at 2.66, 2 at 2.81 and 2 at 2.88 Å) [CdBr₆ octahedron, angles 80 to 100°]", "Ga": "4 Br (2 at 2.33 and 2 at 2.35 Å) [GaBr₄ tetrahedron, angles 99 to 117°]", "Br1": "2 Cd at 2.66 Å (140° apart)", "Br2": "1 Ga at 2.33 Å and 1 Cd at 2.88 Å (Ga–Br–Cd 131°)", "Br3": "1 Ga at 2.35 Å and 1 Cd at 2.81 Å (Ga–Br–Cd 128°)"}, "lowest_mixture_of_other_formulas": [{"formula": "CdGa2Br8", "space_group": "Pc", "share_of_atoms": 0.786, "formation_energy_eV_per_atom": -0.962, "structure_is_by_analogy": true}, {"formula": "CdBr2", "space_group": "P6_3mc", "share_of_atoms": 0.214, "formation_energy_eV_per_atom": -1.048, "structure_is_from": "the Materials Project"}], "energy_above_that_mixture_meV_per_atom": 73}, "structure": {"cell": {"a": 10.271, "b": 9.99, "c": 9.99, "beta": 117.84}, "sites": [["Cd", "4a", 0, 0, 0], ["Ga", "4e", 0, 0.4038, 0.25], ["Br", "4e", 0, 0.9078, 0.25], ["Br", "8f", 0.0238, 0.2825, 0.4595], ["Br", "8f", 0.1975, 0.4436, 0.8387]], "relaxed_in": "r²SCAN+rVV10", "before_relaxation": {"source": "a calculated one from the Alexandria database", "space_group": "C2/c", "cell": {"a": 10.557, "b": 10.716, "c": 10.017, "beta": 117.95}, "sites": [["Cd", "4a", 0, 0, 0], ["Ga", "4e", 0, 0.387, 0.25], ["Br", "4e", 0, 0.9077, 0.25], ["Br", "8f", 0.0114, 0.271, 0.4556], ["Br", "8f", 0.1932, 0.4664, 0.8404]]}}, "notes_on_the_results": {"notes": ["Through its 6 Br, Cd shares corners with 2 Cd (Cd–Br–Cd 140°) and 4 Ga. Through its 4 Br, Ga shares corners with 4 Cd.", "No moments survive from a start with parallel spins.", "The band gap is direct, at Γ."], "on_the_method": {"known_error": "On compounds with a large volume per atom in our tests, it missed measured formation enthalpies by 0.06 eV per atom and volumes by 1.7% on average. Its competing phases and elements may have used any of our builds. Put on one zero, their energies agreed within 0.13 meV per atom in nine of ten, but about one magnetic run in fifty ended in another state."}}, "run_times": {"relaxation_and_ground_state": ["The learned potential PET-MAD, first guess at the structure, which DFT may not use (14 atoms): 18 s on 4 vCPUs (AMD EPYC).", "r²SCAN+rVV10 single point, 2 runs (14 atoms): 5 s (30 k-points, spin-polarised) and 9 s (96 k-points) on 16 vCPUs.", "r²SCAN+rVV10 relaxation (14 atoms, 30 k-points, 6 steps): 17 s on 16 vCPUs (Intel Xeon).", "r²SCAN+rVV10 single point with band energies (14 atoms, 30 k-points, bands at 72 k-points): 9 s on 16 vCPUs (Intel Xeon).", "r²SCAN+rVV10 single point with band energies (14 atoms, 30 k-points, bands at 5 k-points): 13 s on 4 vCPUs (Intel Xeon).", "Together these used 13 vCPU-minutes."]}}